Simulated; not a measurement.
{"formula": "Li2SnGeSe4", "space_group": "Cm", "property": "effective masses", "method": {"name": "r²SCAN+rVV10 without spin–orbit coupling or phonons, as the bare bands' conductivity masses, averaged over each edge's carriers at 300 K", "program": "The DFT code and BoltzTraP2 26.3.1", "known_error": "In our tests against HSE06 with spin–orbit coupling, r²SCAN's mean masses were 8% off for the electrons of 12 semiconductors and 13% off for the holes of nine, which were mostly too light."}, "notes": ["A carrier's mass is the harmonic mean over directions.", "The distance to the next band is the least at one k-point, among the states within 0.1 eV of the edge.", "Spin–orbit coupling on its heavy atoms can change the masses markedly.", "Coordinates of k are in the reciprocal axes of the conventional cell.", "The remaining notes are on the crystal's structure and ground state.", "The gap in r²SCAN+rVV10 is typically 20 to 30% too narrow, by our tests."], "values": {"electron_mass_mₑ": 0.47, "electron_masses_by_direction_mₑ": {"at 6° from c": 0.24, "along b": 0.85, "at 6° from the normal to the bc plane": 0.98}, "electron_density_of_states_mass_mₑ": 0.9, "effective_density_of_conduction_states_at_300_K_per_cm3": 2.1e+19, "conduction_bottom_at": "near k = (0.56, 0, −0.6)", "distance_to_the_next_conduction_band_eV": 1.14, "hole_mass_mₑ": 0.56, "hole_masses_by_direction_mₑ": {"along b": 0.27, "at 6° from the normal to the bc plane": 0.72, "at 6° from c": 3.0}, "hole_density_of_states_mass_mₑ": 3.1, "effective_density_of_valence_states_at_300_K_per_cm3": 1.4e+20, "valence_top_at": "zone-boundary point k = (0.5, 0.5, 0)", "distance_to_the_next_valence_band_eV": 0.36}, "structure": {"cell": {"a": 8.382, "b": 9.648, "c": 6.224, "beta": 129.66}, "sites": [["Li", "4b", 0, 0.2472, 0], ["Sn", "2a", 0.0498, 0, 0.5441], ["Ge", "2a", 0.4848, 0, 0.4731], ["Se", "2a", 0.1339, 0, 0.0564], ["Se", "2a", 0.4811, 0, 0.8512], ["Se", "4b", 0.154, 0.2975, 0.5051]], "relaxed_in": "r²SCAN+rVV10", "starting_structure": "a calculated one from the Open Quantum Materials Database"}, "ground_state": {"method": "r²SCAN+rVV10", "program": "dft", "energy_above_hull_meV_per_atom": 14, "magnetic_order": "none"}, "run_times": {"this_property": ["r²SCAN+rVV10 single point with band energies, 5 runs (8 atoms, 60 k-points): from 8 s (bands at 280 k-points) to 35 s (bands at 320 k-points) on 16 vCPUs, summing to 83 s.", "r²SCAN+rVV10 single point with band energies (8 atoms, 60 k-points, bands at 2 k-points): 7 s on 4 vCPUs (AMD EPYC).", "BoltzTraP2, band interpolation and Boltzmann transport (8 atoms, 4 bands, 595 irreducible k-points): 6 s on 4 vCPUs (AMD EPYC).", "Together these used 23 vCPU-minutes."]}}